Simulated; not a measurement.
{"formula": "CoMn5S8", "space_group": "F-43m", "property": "optical response and colour of a metal", "method": {"name": "r²SCAN", "program": "dft", "known_error": "In our tests on 21 metals, its reflectance near 633 nm missed the measured one by 4 percentage points in the median, but by 19 to 28 in copper, TiN and AuAl₂, and in an earlier test by 38 in VN."}, "notes": ["The spectrum is that of independent particles, without local fields or spin–orbit coupling. The free electrons' damping isn't calculated, but taken as 0.1 eV. The transitions between bands are smeared by 0.1 eV, and their lifetimes, which would smooth peaks and dips, are left out.", "A reflectance is a flat surface's at normal incidence, and the colour is that of its mirror reflection in daylight. They and ε are means over polarisations. The film is free-standing and has that mean ε, and the sunlight is AM1.5G. The sphere is far smaller than the wavelength, and a value for a range is a mean over photon energy. The dip is the lowest clear local minimum from 390 to 750 nm, and its place is only rough.", "These are the figures of the magnetic order that is given, and can change much with that order. The plasma energy and colour can be far off if the moments are false.", "The lowest plasmon is taken as the first energy at which ε₁ rises through zero with an ε₂ under 2, or under 5 if that zero is sharp. The strongest peak of energy loss can lie far higher. Over 8 eV ε₁ often grazes zero, so the plasmon can be many eV wide, and another zero could have counted. Its energy hasn't been tested against measurement.", "The remaining notes are on the crystal's structure and ground state.", "Without a U, r²SCAN can turn an insulating sulfide or selenide with moments into a metal, as r²SCAN did GaV₄S₈ in our tests, though most such metals had no gap in HSE06 either.", "r²SCAN can give a metal moments that are too large, or that the real one lacks, and can choose the wrong order.", "r²SCAN's large moments on Mn made several metals' volumes over 5% too large in our tests."], "structure": {"cell": {"a": 10.029}, "sites": [["Co", "4a", 0, 0, 0], ["Mn", "4c", 0.25, 0.25, 0.25], ["Mn", "16e", 0.6249, 0.6249, 0.6249], ["S", "16e", 0.3841, 0.3841, 0.3841], ["S", "16e", 0.8697, 0.8697, 0.8697]], "relaxed_in": "r²SCAN", "starting_structure": "a calculated one from the Alexandria database"}, "values": {"unscreened_plasma_energy_of_free_electrons_eV": 1.75, "lowest_plasmon_eV": 20.24, "interband_onset_eV": null, "reflectance_percent": {"450 nm": 29, "550 nm": 33, "633 nm": 33, "650 nm": 32}, "permittivity_at_633_nm": {"ε1": 7.8, "ε2": 8.2}, "dip_in_reflectance": {"wavelength_nm": 450, "reflectance_percent": 29}, "interband_ε2": {"0.5 eV": 30, "0.75 eV": 23, "1 eV": 13, "1.25 eV": 10, "1.5 eV": 4.7, "2 eV": 8.5, "3 eV": 9.7, "5 eV": 6.3}, "colour_CIELAB": {"L*": 64, "a*": -3, "b*": 2, "C*": 3}, "sunlight_absorbed_by_an_opaque_piece_percent": 63, "daylight_through_a_10_nm_film_percent": 45, "absorption_of_a_small_sphere_in_water_um2_per_um3": {"400 to 700 nm": 14, "700 to 1350 nm": 10}, "mean_interband_ε2_from_800_to_2500_nm": 16}, "ground_state": {"method": "r²SCAN", "program": "dft", "energy_above_hull_meV_per_atom": 23, "magnetic_order": "ferrimagnetic"}, "notes_on_the_results": {"notes": ["The mean ε₁ first rises through zero at 0.40 eV, but with an ε₂ of 35 that is too damped to count as a plasmon. The lowest zero that is sharp, or has little loss, is the plasmon at 20.24 eV.", "Up to 8 eV, the mean ε₂ of the transitions between bands has local peaks of 9.5 at 2.4 eV and 9.7 at 3.0 eV. It is already over 1 at 0.3 eV, the lowest energy that is looked at, so no onset is given. A clear window, in which it stays under 1 just above the plasmon, is looked for only where the plasmon lies under 5 eV.", "Between 0.5 and 5 eV, a small sphere of it in water absorbs with its most prominent peak at 1.43 eV, where its cross-section for each volume is 16 μm² per μm³ and ε is 1.0 + 6.3i. By 5 eV that cross-section has risen further, to 56. The sphere's plasmon needs ε₁ near −3.5 and a small ε₂.", "The remaining notes are on the crystal's structure and ground state.", "Against the structure on which the magnetic orders were first compared, the lowest one's relaxation shifts atoms by up to 0.04 Å."]}, "run_times": {"this_property": ["r²SCAN single point with independent-particle optics (14 atoms, 7×7×7 k-mesh, 180 bands, k·p interpolation between the k-points, spin-polarised): 2.5 min on 4 vCPUs (AMD EPYC)."]}}